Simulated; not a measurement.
{"formula": "Rb3SmHo2Te6", "space_group": "C2/m", "property": "band gap", "method": {"name": "HSE06, without phonons or spin–orbit coupling", "program": "our DFT code", "known_error": "In our tests on six semiconductors with 4f electrons in the core, HSE06's gap was narrower than the measured one, mostly an edge of absorption, by 0.35 eV on average and by up to 0.6."}, "notes": ["Spin–orbit coupling, which is left out, may narrow this gap.", "In our tests on 257 tellurides, it took 0.2 eV off the gap in the median, and up to 0.6.", "HSE06's band edges were sought on its k-mesh, at points where the ground state's bands lie at or near their edges, and where its own levels pointed to a narrower gap. So a place that symmetry doesn't fix is usually taken from those bands, and is only rough.", "Real 4f levels can lie within the gap, and absorb light below it.", "The gap with spin–orbit coupling isn't calculated, since our PAW files with 4f electrons in the core are only scalar-relativistic.", "Coordinates of k are in the reciprocal axes of the conventional cell.", "The remaining notes are on the crystal's structure and ground state.", "Sm and Ho are calculated as trivalent, with their 4f electrons held in the core, so those moments and levels are left out. Their PAW files are pslibrary's, regenerated with an added f projector that was set by agreement with VASP.", "Sm's empty 4f level may really lie below the conduction band, and narrow the gap."], "structure": {"cell": {"a": 7.779, "b": 13.474, "c": 8.825, "beta": 107.09}, "sites": [["Rb", "2a", 0, 0, 0], ["Rb", "4g", 0, 0.3353, 0], ["Sm", "2d", 0, 0.5, 0.5], ["Ho", "4h", 0, 0.1669, 0.5], ["Te", "4i", 0.2281, 0, 0.7017], ["Te", "8j", 0.2371, 0.3305, 0.7026]], "relaxed_in": "r²SCAN+rVV10", "starting_structure": "a calculated one from the Alexandria database"}, "values": {"band_gap_eV": 1.93, "gap_type": "indirect", "valence_top_at": "Γ", "conduction_bottom_at": "zone-boundary point k = (0, 1, 0)", "least_direct_gap_eV": 2.59, "least_direct_gap_at": "near k = (0, 0.87, 0)", "band_gap_with_spin_orbit_eV": null}, "ground_state": {"method": "r²SCAN+rVV10", "program": "our DFT code", "energy_above_hull_meV_per_atom": 1, "band_gap_eV": 1.57, "magnetic_order_without_4f_moments": "none"}, "run_times": {"this_property": ["Our DFT code, HSE06 single point with band energies (12 atoms, 3×3×3 k-mesh, bands at 8 k-points): 4.8 min on 16 vCPUs (Intel Xeon)."]}}